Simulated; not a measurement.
{"material": "amorphous SiO₂/largely crystalline HfO₂ with an oxide layer of 75% Sr and 25% Tc", "family": "dipole layers between amorphous silica and largely crystalline hafnia", "design": {"dopant": "Tc", "codopant": "Sr", "share": 75}, "added_cations_1e14_per_cm2": {"Sr": 5.44, "Tc": 1.81}, "method": "Learned potentials made this structure. NEP89 quenched the two films, and PET-MAD relaxed them, and then, with every mass set to 25 u, melted the middle of the stack at 5000 K, held it at 3200 K for 4.5 ps, cooled it to 1400 K in 9 ps and then to 100 K, and relaxed it. r²SCAN at 500 eV (PAW, Γ point, dipole correction) then relaxed it for up to 12 steps, towards 0.12 eV/Å. Atoms tagged 0 stayed where the potentials put them, and those tagged 2 moved as one body. The undoped stacks' and crystalline oxides' values were calculated beforehand in the DFT code, with the same PAW files. A threshold shift is the vacuum step of a blank, which is the same stack with a layer of HfO₂, less this stack's. In trials with Tc alone, no chain of bonds joined the silica to the hafnia in 8 of 11 cells. The shift of such a cell is that of two separate faces with the oxide between them, and not of a bonded gate stack.", "check_against_measurements": "This method missed its check: for six elements, differences between mean shifts were 0.32 V off, where 0.25 was allowed and predicting no change gives 0.44. That supports a large change's direction, and not its size. The other quantities are unchecked. Measured with Sr alone, in other stacks: the most negative of five caps of unknown dose (Kirsch et al., Applied Physics Letters, 2008), whose shifts were 0.25 to 0.6 V in size (Sivasubramani et al., VLSI Symposium 2007). No measured shift was compared for Tc.", "limits": "There is no silicon channel, gate metal or fixed charge, and the layer was put at the interface by hand. The potentials have no explicit long-range electrostatics. PET-MAD's energies favour large dipoles more than r²SCAN's do, so it probably exaggerates differences between layers. The slab's free faces can set its gap. The melt's height is fixed by an assumed volume for each oxide, which the added thickness mostly repeats.", "note": "This is one small glass. Its step scatters from glass to glass by 0.6 to 1.2 V, depending on the layer, so only the mean of many is a prediction. A state's shares are as the DFT code divides it among the atoms, and another division would give other shares.", "zero_of_the_shifts": "The blank only adds HfO₂ to HfO₂, which should shift nothing, yet its vacuum step lies 0.26 ± 0.05 V from that of the stack with no layer, for an unknown cause. So the zero of these shifts is unsure by about that much, and those from the blank were mostly more negative than the measured ones.", "threshold_shift_of_all_cells_V": {"mean": -0.883, "standard_error": 0.09, "cells": 110, "mean_from_the_stack_with_no_layer": -0.602}, "r2SCAN": {"vacuum_step_hafnia_less_silica_eV": -0.006, "slab_gap_eV": 1.061, "highest_filled_state_shares": {"Si": 0.0, "O": 0.95, "Hf": 0.05, "Sr": 0.0, "Tc": 0.0}, "lowest_empty_state_shares": {"Si": 0.01, "O": 0.5, "Hf": 0.0, "Sr": 0.0, "Tc": 0.48}, "threshold_shift_V": -1.52, "largest_force_left_eV_per_angstrom": 0.963, "dopants": {"Sr": {"effective_coordination_number": 5.67, "oxygen_bond_angstrom": 2.571, "share_of_its_oxygens_on_Si": 0.44, "share_of_its_oxygens_on_Hf": 0.59}, "Tc": {"effective_coordination_number": 3.89, "oxygen_bond_angstrom": 1.717, "share_of_its_oxygens_on_Si": 0.25, "share_of_its_oxygens_on_Hf": 0.12}}, "Si_O_Si_bridges": 42, "oxygens_on_one_Si": 12, "O_O_bonds": 0}, "structure_from_the_learned_potentials": {"cell_angstrom": [10.5, 10.5, 30.0], "elements": "Si Si O O Si O Si O Si Si O O O O O O Si O O Si O O Si O O O O O Si O O O O Si O O Si Si O O Si O Si Si O O Si Si O O O O O O Si O O O O O O O Si O O Si O Si Si O O Si O O O Hf Hf O Hf Hf O Hf Hf O O O O O O Hf O O O O O O O O O Hf Hf O O O Hf Hf O O O Hf O O O O Hf O Hf O O Hf Hf O Hf Hf Hf Hf O O O O O Hf O Hf O O O O O Hf O O O Hf O Sr O Tc O O Tc O O O O Sr Sr Sr O O Sr O O O Sr", "tags": "101011110001111000100001101100000001100111100011101010011100011000010001112212221112122122111221222121121112122221211122121121211122221121211122111111111111111111111", "positions_angstrom": [[0.169, 2.722, 12.179], [3.743, 7.962, 6.278], [0.054, 7.871, 16.597], [6.683, 7.696, 8.173], [10.351, 6.906, 15.304], [1.161, 7.744, 9.645], [4.709, 1.063, 12.652], [2.712, 5.634, 9.345], [7.82, 4.75, 7.331], [2.595, 2.684, 7.607], [5.491, 1.182, 6.444], [1.262, 10.042, 14.179], [3.374, 5.257, 12.898], [3.78, 0.254, 13.708], [6.594, 9.687, 9.979], [7.615, 5.301, 8.849], [2.109, 6.927, 8.587], [10.08, 1.79, 8.443], [6.75, 7.054, 10.55], [6.416, 6.373, 9.057], [4.412, 10.348, 8.406], [3.906, 3.559, 7.926], [4.159, 0.345, 6.87], [6.354, 0.904, 12.969], [7.179, 8.882, 12.374], [9.396, 4.462, 7.167], [4.236, 2.632, 12.767], [4.68, 0.673, 11.028], [6.806, 7.455, 6.561], [1.114, 6.364, 7.455], [6.284, 1.548, 8.94], [2.072, 2.208, 9.043], [2.573, 7.153, 5.425], [4.028, 4.717, 9.047], [5.128, 5.672, 8.394], [0.401, 1.607, 11.012], [10.362, 8.739, 9.508], [6.64, 1.864, 7.375], [7.368, 5.939, 6.305], [1.64, 3.483, 12.272], [7.34, 10.123, 13.485], [9.315, 3.495, 11.967], [10.359, 0.408, 14.208], [9.496, 8.738, 6.633], [3.752, 9.564, 5.978], [1.523, 3.654, 6.934], [2.735, 10.266, 14.95], [0.732, 1.316, 9.488], [4.781, 4.208, 10.365], [0.493, 5.216, 5.238], [9.183, 7.131, 14.295], [6.892, 3.44, 7.098], [0.234, 1.869, 13.607], [9.544, 8.254, 8.194], [1.056, 6.641, 5.863], [9.088, 8.653, 10.572], [0.622, 10.178, 9.404], [8.956, 10.455, 13.49], [3.296, 7.754, 7.842], [2.926, 1.389, 6.716], [8.011, 1.134, 6.978], [6.595, 4.419, 13.772], [2.957, 3.588, 13.229], [10.473, 7.84, 5.68], [5.292, 7.533, 5.945], [9.605, 1.288, 6.949], [10.063, 10.273, 6.568], [5.445, 0.284, 9.622], [0.107, 3.94, 6.23], [7.954, 8.522, 6.091], [10.096, 2.412, 5.841], [7.451, 8.562, 10.792], [3.56, 10.265, 18.982], [5.441, 6.811, 16.399], [1.893, 4.044, 22.945], [8.612, 0.543, 24.327], [7.342, 2.077, 19.238], [4.611, 7.549, 22.752], [3.366, 0.545, 24.337], [6.026, 2.295, 23.227], [10.114, 0.605, 15.79], [1.039, 7.544, 20.45], [2.462, 1.246, 18.198], [9.863, 4.047, 22.741], [0.672, 9.461, 21.142], [9.862, 0.546, 22.745], [4.662, 2.299, 24.703], [7.98, 9.098, 17.485], [4.611, 0.549, 22.749], [0.779, 5.795, 23.227], [8.598, 2.866, 14.915], [2.916, 7.966, 12.385], [5.767, 9.197, 21.062], [9.86, 7.546, 22.742], [1.892, 7.547, 22.947], [5.978, 2.475, 15.75], [9.91, 2.298, 24.701], [7.47, 9.296, 24.751], [7.469, 5.791, 24.756], [7.825, 8.518, 19.314], [6.026, 9.295, 23.229], [3.78, 2.229, 19.602], [5.909, 7.856, 18.887], [2.219, 2.296, 24.762], [9.423, 0.023, 17.534], [10.189, 0.75, 20.65], [5.901, 5.726, 21.138], [2.22, 9.296, 24.762], [9.826, 7.892, 19.382], [3.364, 7.546, 24.339], [7.141, 0.545, 22.936], [4.612, 4.053, 22.751], [1.891, 0.546, 22.949], [1.742, 3.137, 18.117], [0.779, 2.295, 23.231], [6.459, 3.895, 18.978], [6.181, 5.9, 17.967], [7.362, 4.865, 16.421], [9.911, 9.292, 24.701], [8.615, 7.542, 24.328], [1.248, 4.09, 19.832], [7.468, 2.293, 24.75], [4.764, 0.539, 20.393], [4.778, 7.394, 20.542], [0.778, 9.295, 23.23], [9.97, 6.254, 18.015], [7.142, 4.045, 22.937], [10.318, 5.458, 16.116], [5.88, 2.271, 21.063], [2.963, 7.878, 20.218], [7.138, 7.543, 22.943], [3.364, 4.045, 24.338], [9.91, 5.793, 24.698], [8.614, 4.043, 24.326], [0.89, 2.369, 20.975], [1.338, 6.305, 18.732], [4.661, 5.796, 24.713], [8.733, 2.259, 20.582], [2.218, 5.796, 24.758], [4.722, 4.018, 20.387], [0.518, 5.743, 21.153], [0.591, 0.543, 18.68], [4.663, 9.298, 24.708], [6.024, 5.793, 23.234], [2.602, 0.888, 16.195], [0.605, 3.145, 15.892], [1.421, 6.805, 14.537], [2.143, 6.573, 12.885], [6.775, 9.525, 14.834], [6.139, 0.505, 18.981], [7.116, 3.611, 15.228], [2.632, 3.62, 14.76], [8.427, 1.675, 17.62], [7.989, 6.447, 18.745], [3.354, 8.97, 15.652], [6.91, 3.57, 11.283], [5.5, 9.566, 16.892], [8.475, 4.797, 20.837], [4.502, 5.704, 18.97], [9.921, 4.485, 18.93], [2.947, 6.935, 16.946], [8.695, 10.323, 19.653], [2.934, 4.682, 20.627], [0.879, 6.234, 11.874], [6.842, 7.097, 14.355]]}, "structure_after_r2SCAN": {"cell_angstrom": [10.5, 10.5, 30.0], "elements": "Si Si O O Si O Si O Si Si O O O O O O Si O O Si O O Si O O O O O Si O O O O Si O O Si Si O O Si O Si Si O O Si Si O O O O O O Si O O O O O O O Si O O Si O Si Si O O Si O O O Hf Hf O Hf Hf O Hf Hf O O O O O O Hf O O O O O O O O O Hf Hf O O O Hf Hf O O O Hf O O O O Hf O Hf O O Hf Hf O Hf Hf Hf Hf O O O O O Hf O Hf O O O O O Hf O O O Hf O Sr O Tc O O Tc O O O O Sr Sr Sr O O Sr O O O Sr", "tags": "101011110001111000100001101100000001100111100011101010011100011000010001112212221112122122111221222121121112122221211122121121211122221121211122111111111111111111111", "positions_angstrom": [[0.095, 2.63, 12.141], [3.743, 7.962, 6.278], [-0.551, 7.924, 16.048], [6.683, 7.696, 8.173], [9.973, 6.844, 14.825], [1.158, 7.741, 9.638], [4.636, 0.981, 12.587], [2.714, 5.635, 9.343], [7.82, 4.75, 7.331], [2.595, 2.684, 7.607], [5.491, 1.182, 6.444], [1.192, 9.819, 13.751], [3.243, 5.178, 12.935], [3.748, -0.057, 13.408], [6.625, 9.689, 9.876], [7.615, 5.301, 8.849], [2.109, 6.927, 8.587], [10.08, 1.79, 8.443], [6.73, 7.054, 10.535], [6.416, 6.373, 9.057], [4.412, 10.348, 8.406], [3.906, 3.559, 7.926], [4.159, 0.345, 6.87], [6.276, 0.893, 12.932], [7.055, 8.906, 12.254], [9.396, 4.462, 7.167], [4.017, 2.482, 12.863], [4.676, 0.705, 10.951], [6.806, 7.455, 6.561], [1.114, 6.364, 7.455], [6.284, 1.548, 8.94], [2.072, 2.208, 9.043], [2.573, 7.153, 5.425], [4.028, 4.717, 9.047], [5.128, 5.672, 8.394], [0.393, 1.532, 10.983], [10.366, 8.737, 9.5], [6.64, 1.864, 7.375], [7.368, 5.939, 6.305], [1.528, 3.42, 12.294], [7.249, 10.077, 13.414], [9.271, 3.427, 11.876], [10.336, 0.215, 14.021], [9.496, 8.738, 6.633], [3.752, 9.564, 5.978], [1.523, 3.654, 6.934], [2.681, 9.791, 14.535], [0.746, 1.291, 9.464], [4.77, 4.2, 10.361], [0.493, 5.216, 5.238], [8.812, 6.836, 13.77], [6.892, 3.44, 7.098], [0.136, 1.752, 13.542], [9.544, 8.254, 8.194], [1.056, 6.641, 5.863], [9.086, 8.67, 10.553], [0.64, 10.16, 9.342], [8.877, 10.33, 13.37], [3.296, 7.754, 7.842], [2.926, 1.389, 6.716], [8.011, 1.134, 6.978], [6.545, 4.326, 13.455], [2.796, 3.508, 13.301], [10.473, 7.84, 5.68], [5.292, 7.533, 5.945], [9.605, 1.288, 6.949], [10.063, 10.273, 6.568], [5.456, 0.272, 9.595], [0.107, 3.94, 6.23], [7.954, 8.522, 6.091], [10.096, 2.412, 5.841], [7.445, 8.562, 10.727], [3.342, 9.722, 18.637], [5.301, 6.043, 15.865], [1.753, 3.522, 22.436], [8.473, 0.021, 23.818], [7.233, 1.504, 18.715], [4.471, 7.027, 22.243], [3.226, 0.024, 23.828], [5.887, 1.773, 22.718], [10.224, 0.31, 15.614], [0.854, 7.1, 19.899], [2.288, 0.693, 17.8], [9.724, 3.526, 22.232], [0.529, 8.968, 20.651], [9.722, 0.024, 22.236], [4.522, 1.777, 24.194], [7.628, 8.594, 17.131], [4.472, 0.027, 22.24], [0.64, 5.274, 22.718], [8.169, 2.323, 14.568], [2.737, 7.764, 11.983], [5.717, 8.623, 20.529], [9.721, 7.025, 22.233], [1.752, 7.025, 22.438], [5.554, 2.581, 15.458], [9.77, 1.776, 24.192], [7.33, 8.774, 24.242], [7.329, 5.269, 24.247], [7.452, 8.096, 18.971], [5.887, 8.774, 22.72], [3.673, 1.695, 19.082], [5.606, 7.318, 18.343], [2.079, 1.774, 24.253], [9.285, -0.713, 17.092], [10.02, 0.217, 20.153], [5.738, 5.19, 20.616], [2.08, 8.774, 24.252], [9.549, 7.578, 18.892], [3.224, 7.024, 23.83], [7.002, 0.023, 22.426], [4.472, 3.531, 22.242], [1.752, 0.024, 22.44], [1.529, 2.58, 17.762], [0.639, 1.773, 22.721], [6.353, 3.369, 18.486], [6.026, 5.361, 17.551], [7.546, 4.484, 16.137], [9.771, 8.77, 24.192], [8.476, 7.02, 23.819], [1.015, 3.532, 19.449], [7.328, 1.771, 24.241], [4.605, 0.036, 19.96], [4.583, 6.845, 20.066], [0.638, 8.773, 22.721], [9.694, 5.953, 17.556], [7.002, 3.524, 22.428], [10.167, 5.407, 15.621], [5.747, 1.756, 20.569], [2.789, 7.341, 19.829], [6.998, 7.021, 22.434], [3.224, 3.523, 23.829], [9.771, 5.271, 24.189], [8.475, 3.521, 23.817], [0.784, 1.791, 20.516], [1.097, 6.164, 18.075], [4.522, 5.274, 24.204], [8.681, 1.846, 19.98], [2.079, 5.274, 24.249], [4.57, 3.472, 19.884], [0.354, 5.259, 20.58], [0.409, -0.038, 18.254], [4.524, 8.776, 24.198], [5.885, 5.271, 22.725], [2.692, 0.267, 15.878], [0.085, 2.917, 15.895], [1.077, 6.852, 14.11], [1.972, 6.426, 12.63], [6.636, 9.394, 14.692], [5.951, -0.048, 18.542], [6.916, 3.416, 14.905], [2.387, 3.616, 14.815], [8.232, 1.025, 17.107], [7.761, 6.019, 18.463], [3.237, 8.358, 15.009], [6.968, 3.466, 11.105], [5.146, 9.127, 16.597], [8.289, 4.286, 20.315], [4.302, 5.103, 18.455], [9.824, 4.111, 18.287], [2.84, 6.064, 16.338], [8.445, 9.889, 19.23], [2.745, 4.08, 20.085], [0.833, 5.912, 11.538], [6.466, 6.965, 13.884]]}, "run_times": ["melt and quench of 2 cells with the learned potential PET-MAD, 64 runs (165 atoms): 2,570 to 5,866 s each on 4 vCPUs (AMD EPYC, Intel Xeon).", "r²SCAN relaxation, 127 runs (165 atoms): 171 to 1,228 s each on 16 vCPUs (AMD EPYC, Intel Xeon).", "HSE06 single point, 4 runs (165 atoms): 699 to 2,235 s each on 16 vCPUs (AMD EPYC, Intel Xeon)."]}